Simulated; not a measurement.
{"formula": "MoNi2Ir", "space_group": "I-4m2", "property": "Bader charges", "method": {"name": "r²SCAN, with Bader's analysis of the density", "program": "our DFT code", "known_error": "In our tests on over 100 crystals, our DFT code's and VASP's mean charges of an element differed by 0.01 e in the median, and by about 0.3 e at most, in perchlorates, where our DFT code's match a calculation with all the electrons."}, "notes": ["A Bader charge is not an oxidation state: in a salt it's usually smaller, and in an alloy it also counts how the atoms share the space.", "Our own script averages the atoms' charges, and gives any maximum of the density on a bond between two like atoms of a non-metal or metalloid to those atoms.", "Electrons between the atoms, as in an electride, count as an atom's unless the density has a maximum there.", "The values leave out spin–orbit coupling."], "caution": "The crystal's structure or ground state is in some doubt; see the notes after the results.", "values": {"mean_charges_e": {"Mo": 0.97, "Ni": -0.07, "Ir": -0.84}, "mean_basin_volumes_Å3": {"Mo": 12.4, "Ni": 10.6, "Ir": 16.8}}, "structure": {"cell": {"a": 3.675, "c": 7.486}, "sites": [["Mo", "2a", 0, 0, 0], ["Ni", "2b", 0, 0, 0.5], ["Ni", "2c", 0, 0.5, 0.25], ["Ir", "2d", 0, 0.5, 0.75]], "relaxed_in": "r²SCAN", "starting_structure": "a calculated one from the Alexandria database"}, "ground_state": {"method": "r²SCAN", "program": "our DFT code", "energy_above_hull_meV_per_atom": 15, "magnetic_order": "none"}, "notes_on_the_results": {"notes": ["The remaining notes are on the crystal's structure and ground state.", "The crystal lies 15 meV per atom above another structure of this formula, one from Alexandria in space group Pnma."]}, "run_times": {"this_property": ["Our DFT code, r²SCAN single point with Bader charges (4 atoms, 3,888 k-points): 58 s on 4 vCPUs (Intel Xeon)."]}}